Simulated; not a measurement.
{"formula": "Mg2IrZn2", "space_group": "C2/c", "property": "relaxed structure and formation energy", "method": {"name": "r²SCAN", "program": "dft", "known_error": "On alloys and other crystals with few anions or none in our tests, it missed measured formation enthalpies by 0.05 eV per atom and volumes by 1.5% on average. Its competing phases and elements may have used any of our builds. Put on one zero, their energies agreed within 0.13 meV per atom in nine of ten, but about one magnetic run in fifty ended in another state."}, "notes": ["A learned potential took the relaxation's first steps, and DFT finished it. No distortion of lower symmetry was looked for, except any that an order of spins or orbitals brings, so the crystal may be unstable against one.", "The values with spin–orbit coupling rest on a further run, with no atom moved. All the others leave it out.", "The hull is built from a list of measured and predicted phases of these elements, in the same method. Most of those were relaxed by a learned potential and then loosely by DFT, which in a few left the potential's cell as it was.", "In our tests the cohesive energies of 22 transition metals missed by 0.4 eV per atom on average, and a compound carries its elements' errors in proportion.", "The states at the Fermi level are averaged over about 0.1 eV.", "The formation energy is relative to hcp Mg, fcc Ir and hcp Zn.", "Our list of phases has no other structure of this formula, so none was compared."], "values": {"formation_energy_eV_per_atom": -0.292, "energy_above_hull_meV_per_atom": 102, "cohesive_energy_eV_per_atom": 2.99, "band_gap_eV": 0.0, "states_at_fermi_level_per_eV_per_atom": 0.38, "unenhanced_sommerfeld_coefficient_mJ_per_K2_per_mol_of_atoms": 0.9, "density_g_per_cm3": 7.95, "volume_Å3_per_atom": 15.52, "magnetic_order": "none", "formation_energy_with_spin_orbit_eV_per_atom": -0.284, "band_gap_with_spin_orbit_eV": 0.0, "states_at_fermi_level_with_spin_orbit_per_eV_per_atom": 0.41, "dimensions_of_bonding": 3, "is_polar": false, "nearest_neighbours_Å": {"Zn–Zn": 2.59, "Ir–Zn": 2.66, "Mg–Zn": 2.69}, "neighbours": {"Mg": "6 Zn at 2.69 to 2.99 Å, 3 Ir (1 at 2.75, 1 at 2.76 and 1 at 2.91 Å) and 3 Mg (1 at 2.80 and 2 at 2.86 Å) [anticuboctahedron]", "Ir": "6 Zn (2 at 2.66, 2 at 2.69 and 2 at 2.81 Å) and 6 Mg (2 at 2.75, 2 at 2.76 and 2 at 2.91 Å) [anticuboctahedron]", "Zn": "3 Zn (1 at 2.59, 1 at 2.61 and 1 at 3.18 Å), 3 Ir (1 at 2.66, 1 at 2.69 and 1 at 2.81 Å) and 6 Mg at 2.69 to 2.99 Å [anticuboctahedron]"}, "shortest_distances_of_other_pairs_Å": {"Ir–Ir": 3.95}, "lowest_mixture_of_other_formulas": [{"formula": "Mg2IrZn3", "space_group": "R-3m", "share_of_atoms": 0.6, "formation_energy_eV_per_atom": -0.386, "structure_is_from": "Alexandria"}, {"formula": "Mg2IrZn", "space_group": "Cmcm", "share_of_atoms": 0.4, "formation_energy_eV_per_atom": -0.406, "structure_is_by_analogy": true}], "energy_above_that_mixture_meV_per_atom": 102}, "structure": {"cell": {"a": 9.692, "b": 4.846, "c": 7.053, "beta": 110.46}, "sites": [["Mg", "8f", 0.1957, 0.1362, 0.1424], ["Ir", "4e", 0, 0.8159, 0.25], ["Zn", "8f", 0.081, 0.3298, 0.4404]], "relaxed_in": "r²SCAN", "before_relaxation": {"source": "a calculated one from the Alexandria database", "space_group": "C2/c", "cell": {"a": 9.733, "b": 4.915, "c": 7.149, "beta": 110.59}, "sites": [["Mg", "8f", 0.1966, 0.1344, 0.1425], ["Ir", "4e", 0, 0.8154, 0.25], ["Zn", "8f", 0.0815, 0.3294, 0.4404]]}}, "notes_on_the_results": {"notes": ["No lower state came from starting with parallel or opposed spins."]}, "run_times": {"relaxation_and_ground_state": ["The learned potential PET-MAD, first guess at the structure, which DFT may not use (10 atoms): 11 s on 4 vCPUs (AMD EPYC).", "r²SCAN single point, 2 runs (10 atoms): 12 s (72 k-points, spin-polarised) and 16 s (240 k-points, light settings) on 4 vCPUs.", "r²SCAN single point, 9 runs: from 9 s (10 atoms, 240 k-points, spin-polarised, light settings) to 23 s (20 atoms, 120 k-points, spin-polarised, light settings) on 16 vCPUs, summing to 2.0 min.", "r²SCAN relaxation, 2 runs (10 atoms): 14 s (540 k-points, 4 steps) and 19 s (240 k-points, 6 steps) on 16 vCPUs.", "r²SCAN single point with band energies (10 atoms, 288 k-points, bands at 424 k-points): 14 s on 16 vCPUs (Intel Xeon).", "r²SCAN single point with density of states (10 atoms, 135 k-points, 1,080-point k-mesh for the density of states): 10 s on 16 vCPUs (AMD EPYC).", "r²SCAN+SOC single point with density of states (10 atoms, 135 k-points, 1,080-point k-mesh for the density of states): 26 s on 16 vCPUs (AMD EPYC).", "Together these used 57 vCPU-minutes."]}}